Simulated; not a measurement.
{"formula": "BaSiO3", "space_group": "P2_12_12_1", "property": "self-trapping of a carrier as a small polaron", "of": {"carrier": "electron"}, "method": {"name": "r²SCAN supercell at one k-point, searched from several distortions in PBEsol, with the carrier's self-interaction avoided by taking its energy from an orbital of the distorted, neutral cell and its forces from a run with a twentieth of it, and corrected for the cell's size", "program": "VASP 6.6.1, with our DFT code for the permittivities, and pydefect 0.10.1 for the correction", "known_error": "In 34 cases in oxides and halides, of which only three were free holes, it agreed with measurement on whether a carrier traps itself."}, "notes": ["The supercell has 80 atoms, and its images lie 10.8 Å apart. In that cell, at one mean-value k-point, away from Γ, VASP relaxed two starting distortions with PBEsol, and then with r²SCAN the lowest that stayed localised. In r²SCAN, at that k-point, the undistorted cell's lowest empty orbital is 52% on O, 38% on Ba and 10% on Si, counting only what lies within spheres about the atoms, which would miss much of it if it is s-like. The electron's level is the energy of the lowest empty orbital of the distorted, neutral cell.", "The remaining notes are on the crystal's structure and ground state.", "A real form can lie above another if it is made at high pressure or temperature. DFT can also misrank two forms, as r²SCAN puts rutile above anatase, and hcp Co above bcc.", "The gap in r²SCAN is typically 20 to 30% too narrow, by our tests."], "caution": "Some of these results are doubtful; see the notes after them.", "values": {"trapping_energy_eV": null}, "structure": {"cell": {"a": 4.589, "b": 5.618, "c": 12.475}, "sites": [["Ba", "4a", 0.229, 0.1867, 0.1426], ["Si", "4a", 0.1759, 0.8004, 0.9266], ["O", "4a", 0.1771, 0.2794, 0.5434], ["O", "4a", 0.2408, 0.0762, 0.904], ["O", "4a", 0.2436, 0.6141, 0.8329]], "relaxed_in": "r²SCAN", "starting_structure": "a calculated one from the Materials Project"}, "ground_state": {"method": "r²SCAN", "program": "our DFT code", "energy_above_hull_meV_per_atom": 15, "magnetic_order": "none"}, "notes_on_the_results": {"notes": ["The numbers below aren't settled, and the electron may not be trapped at all, since it is spread over many atoms, and bound only by the correction for the cell's size.", "The electron may trap itself, but gains only 0.12 eV over a free one at the conduction-band bottom, which is within this method's error. Its level lies 2.49 eV below that edge, and the distortion costs 2.37 eV of that.", "21% of its orbital is on one O, with 26% in all on two more O, 17% on one Si and 24% in all on two Ba nearby. The first O's bond to Si, of 1.60 Å, lengthens by 0.06 Å, and its 3 bonds to Ba, of 2.68 to 3.04 Å, change by between −0.39 and +0.01 Å. The O moves 0.48 Å relative to those neighbours.", "These energies already include pydefect's correction for the cell's small size, mostly for the ions' polarisation beyond it. It lowers the electron's energy by 0.45 eV and deepens its level by 0.93 eV, but those parts depend on the supercell, and only the totals belong to the crystal. The correction uses a high-frequency permittivity of 2.8, and a static permittivity of 10.3 to 16.2 by axis.", "Hopping barrier: not settled, since at a hop's midpoint the carrier spreads too far for this cell to show whether it is still bound.", "The remaining notes are on the crystal's structure and ground state.", "The crystal lies 15 meV per atom above another structure of this formula, one from the Materials Project in space group C2/c."]}, "run_times": {"this_property": ["Our DFT code, r²SCAN single point (20 atoms, 32 k-points): 8 s on 4 vCPUs (AMD EPYC 9R45).", "Our DFT code, r²SCAN DFPT Γ-point phonons, permittivity and Born charges with their ground state (20 atoms, 32 k-points, further k-points of its own for the field's response): 47 s on 16 vCPUs (AMD EPYC).", "pydefect, finite-size charge corrections, 4 runs: 2 s each on 4 vCPUs (Intel Xeon), summing to 8 s."]}}